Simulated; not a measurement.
{"formula": "HfZrS6", "space_group": "Pm", "property": "Seebeck coefficient against doping and temperature", "of": {"carriers": "holes"}, "method": {"name": "Boltzmann equation at a constant relaxation time, on HSE06's bands with spin–orbit coupling, as our own script fitted them to its levels and r²SCAN's", "program": "The DFT code and BoltzTraP2 26.3.1", "known_error": "In our only tests with gaps over 1 eV in r²SCAN, on three oxides and TiCoSb, whose gaps reach 2.2 eV, it fell short of all 14 measured coefficients, typically by a third. Our checks add no k-points between the lines that a note describes, so a value can occasionally be off by several times what they show, above all where many bands cross near an edge, as in a supercell."}, "notes": ["Each mass is that of one parabolic band with as many holes and the same conductivity or Seebeck coefficient.", "While one sign of carrier conducts, the coefficient depends on how the relaxation time changes with energy, and not on its length. The second set of values has scattering in proportion to the density of states, which in doped crystals missed measurements by more, nearly always falling short, and sometimes had the wrong sign.", "Doping only moves the Fermi level in the static crystal's bands, which is crude at 10²¹ per cm³. Phonon drag and polarons are left out, and whether the crystal can be so doped or so heated isn't calculated.", "The remaining notes are on the crystal's structure and ground state.", "The gap in r²SCAN+rVV10 is typically 20 to 30% too narrow, by our tests."], "caution": "Some of these results are doubtful; see the notes after them.", "values": {"net_doping_per_cm3": [1e+18, 1e+19, 1e+20, 1e+21], "seebeck_coefficient_microvolt_per_K": {"300 K": [605, 408, 219, 68], "600 K": [696, 498, 302, 126], "900 K": [749, 551, 354, 169]}, "seebeck_coefficient_with_scattering_by_density_of_states_microvolt_per_K": {"300 K": [523, 328, 155, 37], "600 K": [635, 438, 245, 82], "900 K": [693, 494, 299, 119]}, "seebeck_coefficient_by_axis_microvolt_per_K": {"best conducting": {"300 K": [608, 411, 224, 70], "600 K": [702, 504, 308, 131], "900 K": [756, 557, 360, 175]}, "second": {"300 K": [603, 405, 210, 47], "600 K": [670, 472, 274, 86], "900 K": [711, 512, 314, 123]}, "third": {"300 K": [575, 378, 193, 104], "600 K": [709, 511, 319, 162], "900 K": [771, 573, 377, 191]}}, "conductivity_over_relaxation_time_1e18_per_ohm_m_s": {"300 K": [0.032, 0.32, 3.0, 23], "600 K": [0.025, 0.25, 2.5, 21], "900 K": [0.022, 0.22, 2.1, 19]}, "conductivity_over_relaxation_time_by_axis_1e18_per_ohm_m_s": {"best conducting": {"300 K": [0.069, 0.68, 6.6, 54], "600 K": [0.057, 0.57, 5.6, 49], "900 K": [0.05, 0.5, 4.9, 45]}, "second": {"300 K": [0.02, 0.2, 2.0, 12], "600 K": [0.015, 0.15, 1.4, 9.9], "900 K": [0.011, 0.11, 1.0, 7.8]}, "third": {"300 K": [0.0062, 0.061, 0.54, 3.7], "600 K": [0.0046, 0.046, 0.44, 4.2], "900 K": [0.0042, 0.042, 0.42, 4.1]}}, "undoped_seebeck_coefficient_microvolt_per_K": {"900 K": -266}, "undoped_seebeck_coefficient_with_scattering_by_density_of_states_microvolt_per_K": {"900 K": -857}, "undoped_seebeck_coefficient_by_axis_microvolt_per_K": {"best conducting": {"900 K": -285}, "second": {"900 K": -385}, "third": {"900 K": 1088}}, "undoped_conductivity_over_relaxation_time_1e18_per_ohm_m_s": {"900 K": 7e-05}, "undoped_conductivity_over_relaxation_time_by_axis_1e18_per_ohm_m_s": {"best conducting": {"900 K": 0.00016}, "second": {"900 K": 3.9e-05}, "third": {"900 K": 5.7e-06}}, "undoped_carriers_of_each_sign_per_cm3": {"900 K": 1200000000000000.0}, "fermi_level_below_the_valence_band_top_eV": {"300 K": [-0.11, -0.05, 0.02, 0.13], "600 K": [-0.29, -0.17, -0.05, 0.11], "900 K": [-0.49, -0.31, -0.13, 0.08]}, "conductivity_mass_in_electron_masses": {"300 K": [0.89, 0.89, 0.93, 1.2], "600 K": [1.1, 1.1, 1.1, 1.3], "900 K": [1.3, 1.3, 1.3, 1.5]}, "seebeck_mass_in_electron_masses": {"300 K": [2.4, 2.4, 2.4, 2.3], "600 K": [2.4, 2.4, 2.4, 2.4], "900 K": [2.4, 2.4, 2.4, 2.4]}, "highest_power_factor_over_relaxation_time_1e10_W_per_m_K2_s": {"300 K": 16, "600 K": 35, "900 K": 54}, "doping_at_that_power_factor_per_cm3": {"300 K": 2e+20, "600 K": 6e+20, "900 K": 1e+21}, "seebeck_coefficient_at_that_power_factor_microvolt_per_K": {"300 K": 156, "600 K": 163, "900 K": 169}, "gap_of_these_bands_eV": 1.94}, "structure": {"cell": {"a": 5.125, "b": 3.616, "c": 9.001, "beta": 97.41}, "sites": [["Hf", "1a", 0, 0, 0], ["Zr", "1b", 0.4303, 0.5, 0.6905], ["S", "1a", 0.1865, 0, 0.516], ["S", "1a", 0.478, 0, 0.9007], ["S", "1a", 0.5898, 0, 0.5132], ["S", "1b", 0.2441, 0.5, 0.1722], ["S", "1b", 0.839, 0.5, 0.175], ["S", "1b", 0.9532, 0.5, 0.7931]], "relaxed_in": "r²SCAN+rVV10", "starting_structure": "a calculated one from the Materials Project"}, "ground_state": {"method": "r²SCAN+rVV10", "program": "dft", "energy_above_hull_meV_per_atom": 0, "magnetic_order": "none"}, "notes_on_the_results": {"notes": ["The bands are r²SCAN's, corrected by a fit to HSE06's own levels at 58 k-points. Near the edges the fit misses a point that is left out of it by about 6 meV, on average.", "The bands have a gap of 1.94 eV, against a gap of 1.42 eV in r²SCAN with spin–orbit coupling.", "Within 0.3 eV of their top, the valence bands have maxima at a point near k = (0.21, 0, −0.02) (2 valleys), at Γ (one valley, 0.03 eV lower), at a point near k = (0.08, 0, 0.08) (2 valleys, 0.12 eV lower), at a point near k = (0.33, 0, −0.02) (2 valleys, 0.17 eV lower) and further off at other points. Here k is in the reciprocal axes of the conventional cell. Valleys with a barrier of under 15 meV between them count as one. Where two bands cross, the interpolation can make the crossing look like a valley.", "The sums count the calculated bands' states within 1.2 eV of the band edges, with BoltzTraP2's limit on the Fermi function's argument (fd._FD_XMAX) set to 60. For the second set, our script finds the mean squared velocity at each energy in bins of 0.005 meV, on up to eight randomly shifted k-meshes.", "BoltzTraP2 interpolated the bands from 1,460 k-points that symmetry leaves distinct, and misses further points near the edges by about 1 meV. The crystal's lattice planes lie up to 8.9 Å apart, so each k-point near a band edge was put on a line of 16 across the zone, at right angles to those planes. As a check, the sums were repeated with lines of half as many, and with a Fourier series that is smoother from one line to the next, each time with other random shifts. That changes the given tables of Seebeck coefficients and conductivities by 2% or less, with a coefficient's size taken as at least 86 μV/K and at most 500.", "The undoped values hang on the gap, and the coefficient above all on the assumption that electrons and holes have the same relaxation time. At 900 K they hold only for a perfect crystal, since a real one's defects can outnumber so few carriers. At 300 and 600 K so few carriers cross the gap that they aren't given.", "The values without an axis are for grains of all orientations side by side. In so low a symmetry the axes are the conductivity's principal ones, which are found anew at each doping and temperature. It can conduct under 5% as well along the third as it does at best, so the coefficient there is of little use.", "The highest power factor is sought among the dopings of 10¹⁷ to 10²¹ per cm³ that give the coefficient the carriers' own sign, and leave the Fermi level within 0.5 eV of the gap. At 900 K it is still rising at one of those limits."]}, "run_times": {"this_property": ["r²SCAN single point, 2 runs (8 atoms): 8 s (60 k-points) and 20 s (252 k-points) on 4 vCPUs (AMD EPYC).", "r²SCAN single point with band energies, 3 runs (8 atoms, 60 k-points): from 12 s (bands at 27 k-points) to 24 s (bands at 125 k-points) on 4 vCPUs (AMD EPYC), summing to 49 s.", "r²SCAN+SOC single point with band energies, 7 runs (8 atoms, 60 k-points): from 10 s (bands at 15 k-points) to 33 s (bands at 97 k-points) on 16 vCPUs (AMD EPYC), summing to 2.4 min.", "Gaussian-process model of a hybrid's correction to the bands, 3 runs: 5 to 6 s each on 4 vCPUs (Intel Xeon), summing to 17 s.", "HSE06+SOC single point with band energies, 2 runs (8 atoms, 32 k-points, light settings): 83 s (bands at 19 k-points) and 1.7 min (bands at 24 k-points) on 16 vCPUs (AMD EPYC).", "r²SCAN+SOC single point with band energies, 6 runs (8 atoms, 60 k-points): from 36 s (bands at 166 k-points) to 40 s (bands at 165 k-points) on 16 vCPUs (Intel Xeon), summing to 3.7 min.", "BoltzTraP2, band interpolation and Boltzmann transport, 3 runs (8 atoms, 22 bands): from 29 s (752 irreducible k-points) to 35 s (1,460 irreducible k-points) on 4 vCPUs (AMD EPYC), summing to 95 s.", "BoltzTraP2, band interpolation and search for valleys (8 atoms, 22 bands, 473 irreducible k-points): 6 s on 4 vCPUs (AMD EPYC).", "Together these used 2.7 vCPU-hours."]}}